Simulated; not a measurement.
{"formula": "Cs3Sc2US6", "space_group": "C2/m", "property": "relaxed structure and formation energy", "method": {"name": "r²SCAN+rVV10", "program": "dft", "known_error": "On compounds of Pa to Cm in our tests, with or without rVV10, it missed over 50 measured formation enthalpies by 0.07 to 0.08 eV per atom and 147 volumes by 2.2% on average. Its competing phases and elements may have used any of our builds. Put on one zero, their energies agreed within 0.13 meV per atom in nine of ten, but about one magnetic run in fifty ended in another state."}, "notes": ["A learned potential took the relaxation's first steps, and DFT finished it. No distortion of lower symmetry was looked for, except any that an order of spins or orbitals brings, so the crystal may be unstable against one.", "The values with spin–orbit coupling rest on a further run, with no atom moved and the spins started along c. All the others leave it out. With Pa to Cm we haven't tested the coupling's effect on the formation energy against measurement, and it can differ much between functionals and between programs.", "The hull is built from a list of measured and predicted phases of these elements, in the same method. Most of those were relaxed by a learned potential and then loosely by DFT, which in a few left the potential's cell as it was.", "In our tests the cohesive energies of 22 transition metals missed by 0.4 eV per atom on average, and a compound carries its elements' errors in proportion.", "In our tests the cohesive energies of Th to Cm missed by up to 1 eV per atom.", "A label such as Cs1 counts that element's sites, in the structure's order.", "The formation energy is relative to bcc Cs, hcp Sc (ferromagnetic in r²SCAN+rVV10, unlike the real metal; the moments lower that metal by about 40 meV per Sc atom), α-U and orthorhombic S₈.", "Our list of phases has no other structure of this formula, so none was compared.", "A partly filled 5f shell has several states in r²SCAN, and a calculation can end in one that is up to 0.1 eV per atom above the lowest, with another gap and another ranking of the magnetic orders.", "The moments on uranium are the spins alone, without the orbital moment, which opposes the spin and is usually as large or larger. The real moments on uranium, and their order, may be quite different, or they may vanish.", "Uranium has no stable isotope, so this crystal is radioactive.", "r²SCAN+rVV10 can give a metal moments that are too large, or that the real one lacks, and can choose the wrong order."], "caution": "Some of these results are doubtful; see the notes after them.", "values": {"formation_energy_eV_per_atom": -1.915, "energy_above_hull_meV_per_atom": 13, "cohesive_energy_eV_per_atom": 4.85, "band_gap_eV": 0.0, "states_at_fermi_level_per_eV_per_atom": 0.16, "unenhanced_sommerfeld_coefficient_mJ_per_K2_per_mol_of_atoms": 0.37, "density_g_per_cm3": 4.69, "volume_Å3_per_atom": 27.11, "magnetic_order": "ferromagnetic", "kind_of_order_is_decided_in_this_method": false, "net_moment_μB_per_formula_unit": 3.0, "formation_energy_with_spin_orbit_eV_per_atom": -1.909, "band_gap_with_spin_orbit_eV": 0.0, "states_at_fermi_level_with_spin_orbit_per_eV_per_atom": 0.18, "dimensions_of_bonding": 3, "is_polar": false, "nearest_neighbours_Å": {"Sc–S": 2.64, "U–S": 2.79, "Cs–S": 3.37}, "neighbours": {"Cs1": "6 S (2 at 3.37 and 4 at 3.48 Å)", "Cs2": "6 S (2 at 3.37, 2 at 3.47 and 2 at 3.48 Å)", "Sc": "6 S (4 at 2.64 and 2 at 2.65 Å) [ScS₆ octahedron, angles 83 to 94°]", "U": "6 S (2 at 2.79 and 4 at 2.80 Å) [US₆ octahedron, angles 84 to 96°]", "S1": "2 Sc at 2.64 Å, 1 U at 2.79 Å and 3 Cs (1 at 3.37 and 2 at 3.47 Å)", "S2": "2 Sc at 2.64 and 2.65 Å, 1 U at 2.80 Å and 3 Cs (1 at 3.37 and 2 at 3.48 Å)"}, "shortest_distances_of_other_pairs_Å": {"Cs–Cs": 3.91, "Sc–U": 3.96, "Sc–Sc": 3.96}, "lowest_mixture_of_other_formulas": [{"formula": "CsScS2", "space_group": "P6_3/mmc", "share_of_atoms": 0.667, "formation_energy_eV_per_atom": -2.014, "structure_is_by_analogy": true}, {"formula": "CsUS2", "space_group": "P6_3/mmc", "share_of_atoms": 0.333, "formation_energy_eV_per_atom": -1.758, "structure_is_from": "Alexandria"}], "energy_above_that_mixture_meV_per_atom": 13}, "structure": {"cell": {"a": 6.863, "b": 11.884, "c": 8.298, "beta": 106.01}, "sites": [["Cs", "2a", 0, 0, 0], ["Cs", "4g", 0, 0.3354, 0], ["Sc", "4h", 0, 0.1668, 0.5], ["U", "2d", 0, 0.5, 0.5], ["S", "4i", 0.2086, 0, 0.6774], ["S", "8j", 0.2348, 0.3247, 0.6785]], "relaxed_in": "r²SCAN+rVV10", "before_relaxation": {"source": "a calculated one from the Alexandria database", "space_group": "C2/m", "cell": {"a": 6.887, "b": 11.929, "c": 8.342, "beta": 105.97}, "sites": [["Cs", "2a", 0, 0, 0], ["Cs", "4g", 0, 0.3333, 0], ["Sc", "4h", 0, 0.1666, 0.5], ["U", "2d", 0, 0.5, 0.5], ["S", "4i", 0.215, 0, 0.6761], ["S", "8j", 0.2306, 0.3281, 0.6762]]}}, "notes_on_the_results": {"notes": ["The states at the Fermi level are averaged over about 0.1 eV. Its bands overlap so little that this average may be what gives it most of them, so they and the Sommerfeld coefficient are only rough.", "Through its 6 S, Sc shares edges with 3 Sc and 3 U. Through its 6 S, U shares edges with 6 Sc. That count leaves out Cs.", "The magnetic order is undecided, since the lowest states are too close to rank with confidence.", "It has no gap, as the valence and conduction bands overlap, by at least 0.06 eV. r²SCAN puts the filled 5f levels of uranium too high and the empty ones too low, which can close a gap, and then makes its magnetic order unreliable.", "With spin–orbit coupling it has no gap, as the valence and conduction bands, of both spins together, overlap by at least 0.06 eV. Without it there is none, as they overlap by at least 0.06 eV. The two overlaps come from different k-points, so a change in them needn't all be the coupling's.", "Its bands, in r²SCAN+rVV10, touch or overlap only slightly, and that functional can close a real gap."]}, "run_times": {"relaxation_and_ground_state": ["The learned potential PET-OMat, first guess at the structure, which DFT may not use (12 atoms): 16 s on 4 vCPUs (Intel Xeon).", "r²SCAN+rVV10 single point (12 atoms, 30 k-points, spin-polarised): 28 s on 4 vCPUs (Intel Xeon).", "r²SCAN+rVV10 single point, 11 runs: from 7 s (12 atoms, 100 k-points, light settings) to 2.2 min (24 atoms, 64 k-points, spin-polarised, light settings) on 16 vCPUs, summing to 8.2 min.", "r²SCAN+rVV10 relaxation, with its SCF unconverged (12 atoms, 135 k-points, spin-polarised): 2.9 min on 16 vCPUs (Intel Xeon).", "r²SCAN+rVV10 relaxation (12 atoms, 135 k-points, spin-polarised, 6 steps): 9.7 min on 32 vCPUs (Intel Xeon).", "r²SCAN+rVV10 single point, 4 runs (spin-polarised): from 2.6 min (48 atoms, 32 k-points, light settings) to 5.2 min (48 atoms, 96 k-points) on 16 vCPUs, summing to 15 min.", "r²SCAN+rVV10 single point with band energies, 4 runs (12 atoms, 384 k-points, spin-polarised): from 40 s (bands at 22 k-points) to 89 s (bands at 30 k-points) on 16 vCPUs (Intel Xeon), summing to 4.3 min.", "r²SCAN+rVV10 single point with density of states (12 atoms, 63 k-points, 504-point k-mesh for the density of states, spin-polarised): 58 s on 16 vCPUs (Intel Xeon).", "r²SCAN+rVV10+SOC single point with density of states (12 atoms, 63 k-points, 504-point k-mesh for the density of states): 12 min on 16 vCPUs (Intel Xeon).", "r²SCAN+rVV10+SOC single point with band energies (12 atoms, 63 k-points, bands at 16 k-points): 6.0 min on 16 vCPUs (Intel Xeon).", "Together these used 18 vCPU-hours."]}}